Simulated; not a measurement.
{"formula": "YHf2B6", "space_group": "P6/mmm", "property": "Bader charges", "method": {"name": "r²SCAN, with Bader's analysis of the density", "program": "our DFT code", "known_error": "In our tests on over 100 crystals, our DFT code's and VASP's mean charges of an element differed by 0.01 e in the median, and by about 0.3 e at most, in perchlorates, where our DFT code's match a calculation with all the electrons."}, "notes": ["A Bader charge is not an oxidation state: in a salt it's usually smaller, and in an alloy it also counts how the atoms share the space.", "Our own script averages the atoms' charges, and gives any maximum of the density on a bond between two like atoms of a non-metal or metalloid to those atoms.", "Electrons between the atoms, as in an electride, count as an atom's unless the density has a maximum there.", "The values leave out spin–orbit coupling."], "structure": {"cell": {"a": 5.527, "c": 3.595}, "sites": [["Y", "1a", 0, 0, 0], ["Hf", "2c", "1/3", "2/3", 0], ["B", "6k", 0.3384, 0, 0.5]], "relaxed_in": "r²SCAN", "starting_structure": "a calculated one from the Alexandria database"}, "values": {"mean_charges_e": {"Y": 1.58, "Hf": 1.69, "B": -0.83}, "mean_basin_volumes_Å3": {"Y": 12.0, "Hf": 12.2, "B": 9.8}}, "ground_state": {"method": "r²SCAN", "program": "our DFT code", "energy_above_hull_meV_per_atom": 33, "magnetic_order": "none"}, "run_times": {"this_property": ["Our DFT code, r²SCAN single point with Bader charges (9 atoms, 1,134 k-points): 19 s on 4 vCPUs (AMD EPYC)."]}}